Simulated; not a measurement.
{"formula": "ZrS2", "space_group": "P6_3mc", "property": "point defect", "of": {"defect": "interstitial Zr"}, "method": {"name": "r²SCAN+rVV10 supercell at one k-point, searched from several starting structures in PBEsol, corrected for its size, and set against HSE06's band edges", "program": "VASP 6.6.1, with our DFT code for the band edges and the permittivity, and pydefect 0.10.1 for the correction"}, "notes": ["Charges from +4 to +2 were calculated, in a supercell of 54 atoms whose images lie 11.0 Å apart. There, at one mean-value k-point, away from Γ, VASP relaxed twelve defect structures with PBEsol, and then, with r²SCAN+rVV10, the best at each charge that the defect held. A relaxation stops, often at its first step in the second functional, once it is predicted to gain under 4 meV more in the first or 8 meV in the second, and that gain is counted. One that runs out of steps may have up to 50 meV left. The size correction (after Kumagai and Oba) uses a static permittivity of 5 to 43 by axis.", "Where Zr has a partly filled d or f shell, its levels are less sure, since r²SCAN misplaces such a shell.", "Only its likeliest places were calculated, so a lower one may have been missed. Only the nearest neighbours are listed, so longer bonds may be left out.", "The remaining notes are on the crystal's structure and ground state.", "The gap in r²SCAN+rVV10 is typically 20 to 30% too narrow, by our tests."], "caution": "Some of these results are doubtful; see the notes after them.", "structure": {"cell": {"a": 3.677, "c": 11.854}, "sites": [["Zr", "2b", "1/3", "2/3", 0], ["S", "2a", 0, 0, 0.1216], ["S", "2b", "1/3", "2/3", 0.3785]], "relaxed_in": "r²SCAN+rVV10", "starting_structure": "a calculated one from the Open Quantum Materials Database"}, "values": {"host_band_gap_eV": 1.78, "stable_charges": [4, 3], "further_charges_may_be_stable": true, "transition_levels": [{"charges": "+4/+3", "above_valence_band_eV": null, "below_conduction_band_eV": null}], "formation_energy_with_fermi_level_at_valence_band_top_eV": {"+4": -6.24, "+3": null}, "formation_energy_with_fermi_level_in_mid_gap_eV": -2.67, "growth_for_these_energies": {"favours_the_defect": "most", "chemical_potentials_from_elements_at_0_K_eV": {"Zr": -2.84}, "in_equilibrium_with": ["solid Zr₅S₈ (structure by analogy)"]}, "opposite_growth": {"chemical_potentials_from_elements_at_0_K_eV": {"Zr": -4.61}, "in_equilibrium_with": ["solid ZrS₃ from the Materials Project"], "adds_to_formation_energy_eV": 1.77}}, "ground_state": {"method": "r²SCAN+rVV10", "program": "our DFT code", "energy_above_hull_meV_per_atom": 0, "magnetic_order": "none"}, "notes_on_the_results": {"notes": ["Aligned by the mean electrostatic potential, HSE06's valence-band top lies 0.31 eV below r²SCAN+rVV10's, and its conduction-band bottom 0.19 eV above r²SCAN+rVV10's, whose gap is 1.29 eV with the supercell's settings. Unless it is said below, a deep level stays put while those edges move, so its depth changes by that edge's shift.", "The level (+4/+3) isn't settled: at a charge of +3, no state was found that holds its electron, but with a calculated band mass of 0.76 free-electron masses that would be bound too tightly for a hydrogen-like model. It isn't known whether the defect can turn negative.", "At a charge of +4, it has 6 S at 2.52 to 2.59 Å.", "From its element at 0 K, whatever else that would form, it costs 2.84 eV less.", "These further numbers aren't settled. By r²SCAN+rVV10's own states, at +4, +3 and +2, the metastable (+3/+2) lies 0.44 eV below the conduction-band bottom, and (+4/+3) lies 1.82 eV inside the conduction band.", "Whether a charge more negative than +3 is stable isn't known, since that turns on an energy that this method can't give.", "These numbers aren't settled, and are only for information. With the Fermi level at the valence-band top, the formation energy came out at −4.70 eV or less at a charge of +3, −3.12 eV or less at +2, −1.42 eV or less at +1 and 0.34 eV or less at 0. A bound isn't a run's energy, but that of the next charge with a weakly bound carrier added.", "With the Fermi level less than 1.57 eV above the valence-band top its energy is below zero, so it would form until it had pushed the Fermi level back."], "on_the_method": {"known_error": "This sort of defect wasn't checked systematically, but donors' levels deeper than 0.1 eV were 0.4 eV from measured ones on average, and anion vacancies' 0.6 eV; formation energies were 0.5 eV off for Schottky and Frenkel pairs, nearly all in halides, and a like calculation of neutral oxygen vacancies was 0.8 eV off."}}, "run_times": {"this_property": ["Our DFT code, r²SCAN single point, 2 runs (6 atoms): 6 s (72 k-points) and 8 s (400 k-points) on 4 vCPUs (AMD EPYC).", "Our DFT code, r²SCAN single point with band energies, 4 runs (6 atoms): from 6 s (72 k-points, bands at 24 k-points) to 9 s (72 k-points, bands at 64 k-points) on 4 vCPUs (AMD EPYC), summing to 30 s.", "Our DFT code, HSE06 single point with band energies (6 atoms, 192 k-points, bands at 1 k-point): 22 s on 16 vCPUs (AMD EPYC).", "Our DFT code, r²SCAN DFPT Γ-point phonons, permittivity and Born charges with their ground state (6 atoms, 192 k-points, 576-point k-mesh for the density and further k-points of its own for the field's response): 22 s on 16 vCPUs (AMD EPYC).", "pydefect, finite-size charge corrections, 16 runs: 2 to 4 s each on 4 vCPUs (AMD EPYC), summing to 42 s.", "Its runs, timed or not, include those on the perfect crystal, and any on an element, but not those behind its hull of competing phases."]}}